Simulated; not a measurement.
{"formula": "C16H14N2O2", "space_group": "P-1", "property": "orbital make-up of the electronic states", "method": {"name": "r²SCAN+rVV10, with Löwdin's projections of the states", "program": "our DFT code", "known_error": "In our tests on 61 crystals, our DFT code and VASP agreed within 0.05 eV on a centre and 1 point on a share nine times in ten, but another choice of orbitals often changes a share by 10 to 60% of itself, and typically moves a centre by 0.1 eV, or by 0.3 for an early metal's d and 0.7 for a metal's p."}, "notes": ["Our DFT code projects the states on free atoms' orbitals, made orthogonal by Löwdin's method, and our own script averages over energy, so counts and shares are approximate.", "A shell's centre is the mean energy of the middle 80% of its filled states, over all its element's atoms, and its marks are the means around their 10% and 90% points. Its count includes its share of the bonds, so a formally empty shell has one too.", "What a shell has below the lowest energy that is counted, as in the 2s bands of N, O and F, is left out, so its count can be short.", "Energies are from the valence-band top, and states are counted down to −12 eV. A shell may have gaps between its marks, so its centre is a mean and needn't be a level. Weight in a distant band can pull a mark far out, and the centre too.", "The shares of the highest filled and the lowest empty state are means over any states that are degenerate with them. Those within 0.3 eV can differ, since a flatter band nearby can outweigh that state.", "The rest of the states lies in shells that aren't named, such as most elements' outer s, or in no orbital, as between the atoms.", "The remaining notes are on the crystal's structure and ground state.", "In a crystal of molecules, the gap in r²SCAN+rVV10 was typically 35 to 45% narrower than by G₀W₀ in our tests."], "structure": {"cell": {"a": 5.661, "b": 8.5, "c": 13.408, "alpha": 103.26, "beta": 96.96, "gamma": 100.4}, "sites": [["C", "2i", 0.0159, 0.2821, 0.1038], ["C", "2i", 0.1075, 0.2798, 0.205], ["C", "2i", 0.1309, 0.2232, 0.0222], ["C", "2i", 0.2287, 0.1493, 0.7033], ["C", "2i", 0.2401, 0.3095, 0.7632], ["C", "2i", 0.2817, 0.7055, 0.4928], ["C", "2i", 0.3103, 0.2068, 0.2227], ["C", "2i", 0.3402, 0.1614, 0.0394], ["C", "2i", 0.3521, 0.6781, 0.1534], ["C", "2i", 0.3627, 0.837, 0.2112], ["C", "2i", 0.4003, 0.1971, 0.3273], ["C", "2i", 0.4212, 0.9078, 0.6515], ["C", "2i", 0.4262, 0.1527, 0.1384], ["C", "2i", 0.4283, 0.0718, 0.7175], ["C", "2i", 0.4476, 0.3944, 0.8341], ["C", "2i", 0.4498, 0.2891, 0.5087], ["H", "2i", 0.0727, 0.9713, 0.5888], ["H", "2i", 0.0613, 0.228, 0.9443], ["H", "2i", 0.1046, 0.3423, 0.3486], ["H", "2i", 0.0872, 0.3671, 0.7502], ["H", "2i", 0.1431, 0.6658, 0.9083], ["H", "2i", 0.1844, 0.7045, 0.4173], ["H", "2i", 0.1883, 0.6088, 0.0996], ["H", "2i", 0.197, 0.5936, 0.5143], ["H", "2i", 0.2059, 0.8922, 0.2036], ["H", "2i", 0.3676, 0.1763, 0.5294], ["H", "2i", 0.436, 0.1227, 0.9761], ["H", "2i", 0.4103, 0.8936, 0.8477], ["H", "2i", 0.4204, 0.3951, 0.5655], ["H", "2i", 0.4571, 0.5196, 0.8789], ["O", "2i", -0.0001, 0.6529, 0.7172], ["O", "2i", 0.0299, 0.0743, 0.6318], ["N", "2i", 0.2591, 0.8527, 0.5679], ["N", "2i", 0.3328, 0.2877, 0.4056]], "relaxed_in": "r²SCAN+rVV10", "starting_structure": "a measured one from the Crystallography Open Database"}, "values": {"filled_shells": {"C 2p": {"electrons_per_atom": 2.8, "centre_eV": -5.04, "lower_mark_eV": -9.5, "upper_mark_eV": -1.0}, "H 1s": {"electrons_per_atom": 0.6, "centre_eV": -5.81, "lower_mark_eV": -9.7, "upper_mark_eV": -3.0}, "O 2p": {"electrons_per_atom": 4.6, "centre_eV": -4.71, "lower_mark_eV": -9.1, "upper_mark_eV": -1.0}, "N 2p": {"electrons_per_atom": 3.4, "centre_eV": -3.76, "lower_mark_eV": -8.0, "upper_mark_eV": -0.6}}, "shares_within_0.3_eV_of_the_valence_band_top_percent": {"C 2p": 69, "O 2p": 21, "N 2p": 8, "H 1s": 1, "the rest": 1}, "shares_within_0.3_eV_of_the_conduction_band_bottom_percent": {"C 2p": 51, "N 2p": 39, "O 2p": 3, "H 1s": 3, "the rest": 3}, "shares_of_the_highest_filled_state_percent": {"C 2p": 69, "O 2p": 18, "N 2p": 10, "H 1s": 1, "the rest": 1}, "shares_of_the_lowest_empty_state_percent": {"C 2p": 51, "N 2p": 39, "H 1s": 3, "O 2p": 3, "the rest": 4}}, "ground_state": {"method": "r²SCAN+rVV10", "program": "our DFT code", "energy_above_hull_meV_per_atom": 213, "magnetic_order": "none"}, "run_times": {"this_property": ["Our DFT code, r²SCAN+rVV10 single point with density of states (68 atoms, 45 k-points, 350-point k-mesh for the density of states): 4.6 min on 16 vCPUs (Intel Xeon)."]}}